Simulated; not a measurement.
{"formula": "Na2CdOTe", "space_group": "P4/mmm", "property": "orbital make-up of the electronic states", "method": {"name": "r²SCAN, with Löwdin's projections of the states", "program": "our DFT code", "known_error": "In our tests on 61 crystals, our DFT code and VASP agreed within 0.05 eV on a centre and 1 point on a share nine times in ten, but another choice of orbitals often changes a share by 10 to 60% of itself, and typically moves a centre by 0.1 eV, or by 0.3 for an early metal's d and 0.7 for a metal's p."}, "notes": ["Our DFT code projects the states on free atoms' orbitals, made orthogonal by Löwdin's method, and our own script averages over energy, so counts and shares are approximate.", "A shell's centre is the mean energy of the middle 80% of its filled states, over all its element's atoms, and its marks are the means around their 10% and 90% points. Its count includes its share of the bonds, so a formally empty shell has one too.", "What a shell has below the lowest energy that is counted, as in the 2s bands of N, O and F, is left out, so its count can be short.", "In our tests against measurement (in arXiv:1505.05245 and arXiv:2007.11150), r²SCAN put the d states of Zn and Cd 1.6 to 3.2 eV too high.", "Energies are from the valence-band top, and states are counted down to −12 eV, or −17 for Cd 4d and Te 5s. A shell may have gaps between its marks, so its centre is a mean and needn't be a level. Weight in a distant band can pull a mark far out, and the centre too.", "The shares of the highest filled and the lowest empty state are means over any states that are degenerate with them. Those within 0.3 eV can differ, since a flatter band nearby can outweigh that state.", "These states are calculated without spin–orbit coupling, which would split Te 5p, and could mix or swap the make-up of the band edges.", "The remaining notes are on the crystal's structure and ground state.", "The ground state's two gaps alone don't show whether spin–orbit coupling has inverted the bands.", "The gap of an oxide of Zn, Cd, In or tetravalent Sn in r²SCAN is often half the real one."], "caution": "Some of these results are doubtful; see the notes after them.", "structure": {"cell": {"a": 4.654, "c": 4.461}, "sites": [["Na", "2e", 0, 0.5, 0.5], ["Cd", "1a", 0, 0, 0], ["O", "1b", 0, 0, 0.5], ["Te", "1c", 0.5, 0.5, 0]], "relaxed_in": "r²SCAN", "starting_structure": "a calculated one from the Alexandria database"}, "values": {"filled_shells": {"Cd 4d": {"electrons_per_atom": 9.9, "centre_eV": -8.04, "lower_mark_eV": -8.2, "upper_mark_eV": -7.8}, "O 2p": {"electrons_per_atom": 5.3, "centre_eV": -1.88, "lower_mark_eV": -3.9, "upper_mark_eV": -0.7}, "Te 5s": {"electrons_per_atom": 1.8, "centre_eV": -9.98, "lower_mark_eV": -10.2, "upper_mark_eV": -8.2}, "Te 5p": {"electrons_per_atom": 5.2, "centre_eV": -1.25, "lower_mark_eV": -3.2, "upper_mark_eV": -0.3}}, "shares_within_0.3_eV_of_the_valence_band_top_percent": {"Te 5p": 88, "O 2p": 9, "Cd 4d": 1, "the rest": 2}, "shares_within_0.3_eV_of_the_conduction_band_bottom_percent": {"O 2p": 4, "Te 5p": 4, "Cd 4d": 1, "the rest": 91}, "shares_of_the_highest_filled_state_percent": {"Te 5p": 99, "the rest": 1}, "shares_of_the_lowest_empty_state_percent": {"Cd 4d": 1, "the rest": 99}}, "ground_state": {"method": "r²SCAN", "program": "our DFT code", "energy_above_hull_meV_per_atom": 39, "magnetic_order": "none"}, "notes_on_the_results": {"notes": ["At the conduction-band bottom the band is so light that few k-points lie near it, so the shares within 0.3 eV of it may be off by 10 points.", "The rest of the states lies in shells that aren't named, such as most elements' outer s, or in no orbital, as between the atoms. At the conduction-band bottom it is so large that the named shells are a poor description. Most metals' empty p shells aren't projected on, so their neighbours' counts and shares take in part of that weight."]}, "run_times": {"this_property": ["Our DFT code, r²SCAN single point with density of states (5 atoms, 7×7×7 k-mesh, 1,872-point k-mesh for the density of states): 41 s on 4 vCPUs (Intel Xeon)."]}}